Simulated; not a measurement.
{"formula": "C3H7ClFN", "space_group": "P2_1/c", "property": "effective masses", "method": {"name": "r²SCAN+rVV10 without spin–orbit coupling or phonons, as the bare bands' conductivity masses, averaged over each edge's carriers at 300 K", "program": "The DFT code and BoltzTraP2 26.3.1"}, "notes": ["A carrier's mass is the harmonic mean over directions.", "The distance to the next band is the least at one k-point, among the states within 0.1 eV of the edge.", "Coordinates of k are in the reciprocal axes of the conventional cell.", "The remaining notes are on the crystal's structure and ground state.", "In a crystal of molecules, the gap in r²SCAN+rVV10 was typically 35 to 45% narrower than by G₀W₀ in our tests."], "caution": "Some of these results are doubtful; see the notes after them.", "values": {"electron_mass_mₑ": 1.5, "electron_masses_by_direction_mₑ": {"at 16° from the normal to the bc plane": 1.0, "at 16° from c": 1.3, "along b": 4.1}, "electron_density_of_states_mass_mₑ": 4.0, "effective_density_of_conduction_states_at_300_K_per_cm3": 2e+20, "conduction_bottom_at": "near k = (0.37, 0.24, −0.24)", "distance_to_the_next_conduction_band_eV": 0.0, "hole_mass_mₑ": 5.2, "hole_masses_by_direction_mₑ": {"along b": 2.1, "at 5° from c": 12, "at 5° from the normal to the bc plane": 44}, "hole_density_of_states_mass_mₑ": 9.9, "effective_density_of_valence_states_at_300_K_per_cm3": 7.8e+20, "valence_top_at": "zone-boundary point k = (0.5, 0, 0)", "distance_to_the_next_valence_band_eV": 0.0}, "structure": {"cell": {"a": 6.721, "b": 7.573, "c": 10.569, "beta": 121.37}, "sites": [["C", "4e", 0.0067, 0.1457, 0.1539], ["C", "4e", 0.0965, 0.701, 0.9552], ["C", "4e", 0.2389, 0.5685, 0.4164], ["H", "4e", 0.0646, 0.7064, 0.0459], ["H", "4e", 0.0638, 0.5694, 0.9079], ["H", "4e", 0.1447, 0.0665, 0.1576], ["H", "4e", 0.2726, 0.4551, 0.4885], ["H", "4e", 0.3004, 0.5453, 0.3404], ["H", "4e", 0.4265, 0.6898, 0.9679], ["H", "4e", 0.4402, 0.7151, 0.6206], ["N", "4e", 0.3398, 0.7347, 0.5066], ["Cl", "4e", 0.456, 0.3898, 0.1723], ["F", "4e", 0.09, 0.2019, 0.2993]], "relaxed_in": "r²SCAN+rVV10", "starting_structure": "a measured one from the Crystallography Open Database"}, "ground_state": {"method": "r²SCAN+rVV10", "program": "dft", "energy_above_hull_meV_per_atom": 226, "magnetic_order": "none"}, "notes_on_the_results": {"notes": ["The remaining notes are on the crystal's structure and ground state.", "Its volume ends 7% smaller and its cell's b ends 9% shorter than in the measured structure from which it began. The calculation leaves out thermal and zero-point expansion."], "on_the_method": {"known_error": "We have no test on crystals of molecules or on bands as narrow as its holes', whose masses depend strongly on the functional, and whose real carriers often hop as small polarons."}}, "run_times": {"this_property": ["r²SCAN+rVV10 single point with band energies, 7 runs (52 atoms, 24 k-points): from 7 s (bands at 2 k-points) to 34 s (bands at 320 k-points) on 16 vCPUs (AMD EPYC), summing to 2.3 min.", "BoltzTraP2, band interpolation and Boltzmann transport (52 atoms, 12 bands, 692 irreducible k-points): 28 s on 4 vCPUs (AMD EPYC).", "Together these used 39 vCPU-minutes."]}}